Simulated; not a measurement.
{"fragment": "RhCl", "formula": "RhCl", "covered_by": "CO*, 6 in the cell, or 5.6 a nm²", "face": "Rh(211)", "about": "Part of a network of reactions for the thermal atomic layer deposition of Rh on itself. The slab was cut from the crystal at rev-vdW-DF2's lattice (a = 3.811 Å), and is 8.4 Å thick, with its lowest 50% of atoms held. It has (111) terraces three atoms wide, between (100) steps. In rev-vdW-DF2's tests of this slab with Cl, CO and an adatom, a finer k-mesh than the energies' moved an energy of adsorption by up to 0.02 eV (1.3%), a wider cell (where the site was the same) by 0.006 eV (0.4%), and more held layers by 0.03 eV (1.7%), where the percentages are of those energies' mean size. The clean slab has no moment in rev-vdW-DF2, but r²SCAN+rVV10 has a magnetic state that is 2 meV an atom lower, which isn't used.", "method": "Plane-wave PAW DFT in our DFT code. rev-vdW-DF2 made the structures and vibrations, from starts that learned potentials proposed, and r²SCAN+rVV10, optB88-vdW and RPBE are single points on those structures. optB88-vdW is close kin to rev-vdW-DF2, so their agreement shows little. RPBE has no dispersion, so it binds large fragments too weakly, to the slab and to each other. A star marks what is adsorbed. Energies are electronic, with no zero-point energy unless they say so. PET-MAD ran with D3 dispersion. The slab is Rh72, with its lowest 36 atoms held, in a cell of 1.07 nm² by 25 Å, with a dipole correction. Its k-mesh is 2×2 shifted for structures and 3×3 for energies, which are extrapolated from a Gaussian smearing of 0.2 eV. Each energy had a search for lower electronic states. rev-vdW-DF2's also tested for a magnet, and the other methods have spin only where it found one. In a bond or a structure the slab's atoms are marked (s) and the layer's (l), and z is from the slab's highest atom under the layer alone. Atoms count as bonded within 1.22 times the sum of their covalent radii plus 0.1 Å, and hollows of different stacking aren't told apart. Wavenumbers are with the slab held still, so by the reduced mass the stretch of a bond to one of its atoms is too low, by up to about half where that atom is much the lighter. The layer is held still too, so the stretch of a heavy atom's bond to one of its light atoms can be several times too low. The layer's copies are spectators, and whatever the equation names is added to them. Every structure has that same count, which stay whole on the slab but are arranged anew, and its energy is taken against the layer alone, as its own search arranged it, which needn't be the lowest way. What is added can squeeze the spectators into the rest of a small cell, which can cost more than on a wide face at this coverage. Only a metal atom that is added, bare or in a complex, may bond to spectators, and not if one of its ligands is their like. Any other bond to one counts as another species, and so as another step. Whether such a layer would form, or last at a process's temperature, isn't tested here.", "the_layer_alone_in_rev-vdW-DF2": {"copies_by_their_bonds": {"C to 2 Rh": 6}}, "known_errors": ["Against 9 binding energies of H, O and small molecules on Ru, Rh and Ir, derived from measurements, the mean absolute error was 0.33 eV (29% of the mean size) in rev-vdW-DF2, 0.49 (43%) in r²SCAN+rVV10, 0.33 (29%) in optB88-vdW and 0.29 (25%) in RPBE. In rev-vdW-DF2, all of them were too strong. RPBE's error is mostly that of NH₃ and two alkanes, which it binds too weakly or not at all. In rev-vdW-DF2, 7 differences between them of over 0.2 eV (0.61 on average) were 25% off, and 100% had the right sign. So rev-vdW-DF2 missed our pass mark (0.2 eV and 25%, with differences under 50% off and 85% right in sign). Trends between faces are barely tested. No measured case had a halogen, a precursor or a large ligand, or was on Mo or a compound.", "In all 26 whole reactions that were checked against tabulated enthalpies (of metal halides, carbonyls and RuO₄), all four methods put the way from the gaseous precursor to the film too far uphill, by a mean 1.6 to 1.9 eV a molecule (47% to 57% of the mean size). Their spread doesn't show this error, and how it's shared among the steps is unknown.", "That check is of clean faces. Among spectators only two values were checked, water's binding among O on Ru and CO's barrier to burning among O on Rh (with 0.44 of a layer, against the measured 0.5), and the mean absolute error was 0.18 eV (20% of the mean size) in rev-vdW-DF2, 0.33 (37%) in r²SCAN+rVV10, 0.18 (21%) in optB88-vdW and 0.27 (30%) in RPBE. These are too few for a pass.", "A lower arrangement may exist. A fragment that is no step's reactant has seldom had such a start.", "Of 161 random states and tops on covered faces, a search twice as long from another seed found one lower by over 0.1 eV for 29 (18%), by 1.12 eV at most, and only a higher one for 25. It found one for 1 of the 2 that had none.", "In 14 random cases with no spin in the narrower cells, VASP's r²SCAN+rVV10 gave the saddles' heights over their two ends within 0.008 eV of this program's on average (1.0% of their mean size), and 0.04 eV at worst."], "search": "The learned potential PET-MAD relaxed 68 starts, and then 32 changes to the lowest. Some were set aside, as a spectator rose out of contact with the slab (1 start). Another learned potential relaxed the lowest again. DFT relaxed 5 of the proposed structures.", "reaction": "Rh(solid) + HCl(g) → RhCl* + 0.5 H2(g)", "its_energy_eV": {"covered": {"rev-vdW-DF2": -0.75, "r²SCAN+rVV10": -0.92, "optB88-vdW": -0.8, "RPBE": -0.03, "range": "0.89 eV, 142% of their mean size (0.17 eV without RPBE)", "signs": "too near zero to tell"}, "clean": {"rev-vdW-DF2": -1.17, "r²SCAN+rVV10": -1.38, "optB88-vdW": -1.2, "RPBE": -0.76}}, "rise_from_the_clean_face_eV": {"rev-vdW-DF2": 0.42, "r²SCAN+rVV10": 0.46, "optB88-vdW": 0.39, "RPBE": 0.73, "range": "0.34 eV, 68% of their mean size (0.07 eV without RPBE)", "signs": "agree"}, "in_rev-vdW-DF2": {"bonded": "Rh to 5 Rh; Cl to 1 Rh", "bonded_on_the_clean_face": "Rh to 5 Rh; Cl to 2 Rh", "bonds_to_the_slab_Å": {"Rh1–Rh(s)": [2.55, 2.62, 2.62, 2.66, 2.73], "Cl2–Rh(s)": [2.42]}, "own_bonds_Å": {"Rh1–Cl2": 2.35}, "bader_charge_e": -0.16, "bader_charges_e": {"Rh1": 0.2, "Cl2": -0.35}, "work_function_eV": {"the_layer_alone": 6.62, "with_it": 6.52}, "wavenumbers_cm-1": "78 107 131 174 189 242", "to_the_nearest_spectators_Å": ["Rh1–C(l) 3.41", "Rh1–C(l) 3.49", "Rh1–C(l) 3.54"], "structure_Å": "Rh1 0.00 0.00 0.64; Cl2 2.23 -0.17 1.38; Rh(s) -1.15 0.95 -1.52; Rh(s) 0.95 -0.79 -1.59; Rh(s) 1.25 1.76 -0.85; Rh(s) -2.54 -0.79 0.02; Rh(s) -0.47 -2.54 0.03; Rh(s) 3.36 0.05 -0.75; C(l) -2.24 -2.53 1.11; C(l) -3.37 0.25 1.53; C(l) 0.58 -3.37 1.54"}, "run_times": ["a search for a fragment's layers with the learned potential PET-MAD (116 atoms): 4,606 s on 16 vCPUs (AMD EPYC).", "anneals by molecular dynamics, and relaxations with a learned potential, and not DFT (84 atoms): 106 s on one shared H100.", "relaxations with a learned potential, and not DFT, 2 runs (84 to 86 atoms): 2 s each on one shared H100.", "rev-vdW-DF2 relaxation of a slab in our DFT code, 9 runs (84 to 86 atoms): 185 to 898 s each on 16 vCPUs (AMD EPYC, Intel Xeon).", "rev-vdW-DF2 single point on a slab in our DFT code, with a search for lower electronic states, 3 runs (84 to 86 atoms): 34 to 900 s each on 16 vCPUs (AMD EPYC, Intel Xeon).", "a search for a fragment's poses with the learned potential PET-MAD (74 atoms): 169 s on 16 vCPUs (AMD EPYC).", "a search for a fragment's poses among spectators with the learned potential PET-MAD (86 atoms): 582 s on 16 vCPUs (Intel Xeon).", "r²SCAN+rVV10 single point on a slab in our DFT code, with a search for lower electronic states, 2 runs (84 to 86 atoms): 174 to 304 s each on 16 vCPUs (AMD EPYC).", "optB88-vdW single point on a slab in our DFT code, with a search for lower electronic states, 2 runs (84 to 86 atoms): 94 to 96 s each on 16 vCPUs (AMD EPYC, Intel Xeon).", "RPBE single point on a slab in our DFT code, with a search for lower electronic states, 2 runs (84 to 86 atoms): 46 to 53 s each on 16 vCPUs (AMD EPYC).", "rev-vdW-DF2 force constants of an adsorbate by finite differences in our DFT code (86 atoms): 266 s on 16 vCPUs (AMD EPYC)."]}